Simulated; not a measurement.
{"formula": "BaAu2GaAl", "space_group": "P4/nmm", "property": "electric field gradients and quadrupole couplings", "method": {"name": "r²SCAN", "program": "dft", "known_error": "These runs use's own PAW data, which differ from the ground state's."}, "notes": ["The gradients are for atoms at rest. Vzz is the tensor's principal value of largest size. A coupling is the size of eQVzz/h, for the isotope's tabulated quadrupole moment Q (Stone, IAEA, INDC(NDS)-0833, 2021). A site's number counts its element's sites in the structure's order.", "Spin–orbit coupling is left out, which can move the gradients at and beside Au. In our tests it moved some heavy elements' by next to nothing, and Bi's in Bi₂Se₃ by over half."], "caution": "Some of these results are doubtful; see the notes after them.", "values": {"sites": {"Ba": {"Vzz_1e21_V_per_m2": 2.49, "asymmetry": 0.0, "isotope": "137Ba", "quadrupole_coupling_size_MHz": 14.2, "highest_NQR_line_MHz": 7.11}, "Au1": {"Vzz_1e21_V_per_m2": 16.6, "asymmetry": 0.0, "Vzz_axis": "along c", "isotope": "197Au", "quadrupole_coupling_size_MHz": 219, "highest_NQR_line_MHz": 109}, "Au2": {"Vzz_1e21_V_per_m2": -3.65, "asymmetry": 0.0, "Vzz_axis": "along c (towards a neighbouring Al)", "isotope": "197Au", "quadrupole_coupling_size_MHz": 48.3, "highest_NQR_line_MHz": 24.1}, "Ga": {"Vzz_1e21_V_per_m2": -2.2, "asymmetry": 0.0, "isotope": "69Ga", "quadrupole_coupling_size_MHz": 9.1, "highest_NQR_line_MHz": 4.55}, "Al": {"Vzz_1e21_V_per_m2": -0.59, "asymmetry": 0.0, "isotope": "27Al", "quadrupole_coupling_size_MHz": 2.07, "highest_NQR_line_MHz": 0.622}}}, "structure": {"origin_choice": 2, "cell": {"a": 4.701, "c": 10.321}, "sites": [["Ba", "2c", 0.25, 0.25, 0.2548], ["Au", "2a", 0.75, 0.25, 0], ["Au", "2c", 0.25, 0.25, 0.6309], ["Ga", "2b", 0.75, 0.25, 0.5], ["Al", "2c", 0.25, 0.25, 0.8856]], "relaxed_in": "r²SCAN", "starting_structure": "a calculated one from the Open Quantum Materials Database"}, "ground_state": {"method": "r²SCAN", "program": "dft", "energy_above_hull_meV_per_atom": 54, "magnetic_order": "none"}, "notes_on_the_results": {"notes": ["By Löwdin's projections in the DFT code, Au1's d orbitals hold 9.62 electrons, and dxy + dx²−y² − (dxz + dyz)/2 − dz² is −0.02, with z along the axis of Vzz; Au2's d orbitals hold 9.57 electrons, and dxy + dx²−y² − (dxz + dyz)/2 − dz² is −0.01, with z along the axis of Vzz. These counts move charge from anions to cations, so they compare only between sites with like neighbours, and to about 0.03 electron. A positive imbalance makes Vzz more positive, but uneven p orbitals, which aren't counted, often outweigh it.", "The gradient at Au1 and Au2 is less sure than the known error says. Those of linear gold(I) were 11 to 38% too small, and those of square-planar gold(III) up to 1.9 mm/s off, most of all where the measured one is near zero.", "At Ba, Ga and Al, a coarser mesh of k-points may change the gradient by up to a quarter, or by 0.04 × 10²¹ V/m² where it is small."]}, "run_times": {"this_property": ["r²SCAN single point with electric field gradients (10 atoms, 1,800 k-points): 1.9 min on 4 vCPUs (Intel Xeon).", "r²SCAN single point with electric field gradients on a coarser k-mesh as a check (10 atoms, 784 k-points): 37 s on 4 vCPUs (Intel Xeon).", "r²SCAN single point (10 atoms, 384 k-points): 27 s on 4 vCPUs (AMD EPYC).", "Together these used 12 vCPU-minutes."]}}